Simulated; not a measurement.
{"formula": "AgCu2TaS4", "space_group": "P-42m", "property": "Seebeck coefficient against doping and temperature", "of": {"carriers": "electrons"}, "method": {"name": "Boltzmann equation at a constant relaxation time, on HSE06's bands with spin–orbit coupling, as our own script fitted them to its levels and r²SCAN's", "program": "The DFT code and BoltzTraP2 26.3.1", "known_error": "In our only tests with gaps over 1 eV in r²SCAN, on three oxides and TiCoSb, whose gaps reach 2.2 eV, it fell short of all 14 measured coefficients, typically by a third."}, "notes": ["BoltzTraP2 interpolated the bands from 146 k-points that symmetry leaves distinct, and misses further points near the edges by about 1 meV.", "Each mass is that of one parabolic band with as many electrons and the same conductivity or Seebeck coefficient.", "The values without an axis are for grains of all orientations side by side.", "While one sign of carrier conducts, the coefficient depends on how the relaxation time changes with energy, and not on its length. The second set of values has scattering in proportion to the density of states, which in doped crystals missed measurements by more, nearly always falling short, and sometimes had the wrong sign.", "Doping only moves the Fermi level in the static crystal's bands, which is crude at 10²¹ per cm³. Phonon drag and polarons are left out, and whether the crystal can be so doped or so heated isn't calculated.", "The remaining notes are on the crystal's structure and ground state.", "r²SCAN puts Cu's and Ag's filled d levels too high, so such a compound's gap is typically 0.6 to 1.1 eV too narrow, and can close."], "values": {"net_doping_per_cm3": [1e+18, 1e+19, 1e+20, 1e+21], "seebeck_coefficient_microvolt_per_K": {"300 K": [-528, -332, -157, -82], "600 K": [-659, -461, -274, -123], "900 K": [-725, -527, -332, -152]}, "seebeck_coefficient_with_scattering_by_density_of_states_microvolt_per_K": {"300 K": [-472, -276, -94, -25], "600 K": [-561, -363, -173, -49], "900 K": [-628, -430, -236, -78]}, "seebeck_coefficient_by_axis_microvolt_per_K": {"a": {"300 K": [-532, -336, -160, -78], "600 K": [-658, -461, -272, -119], "900 K": [-722, -524, -329, -149]}, "c": {"300 K": [-515, -319, -148, -96], "600 K": [-660, -463, -279, -135], "900 K": [-733, -536, -341, -163]}}, "conductivity_over_relaxation_time_1e18_per_ohm_m_s": {"300 K": [0.021, 0.21, 2.1, 18], "600 K": [0.019, 0.19, 1.9, 16], "900 K": [0.016, 0.16, 1.6, 14]}, "conductivity_over_relaxation_time_by_axis_1e18_per_ohm_m_s": {"a": {"300 K": [0.024, 0.24, 2.5, 21], "600 K": [0.022, 0.22, 2.2, 19], "900 K": [0.019, 0.19, 1.8, 16]}, "c": {"300 K": [0.015, 0.15, 1.4, 12], "600 K": [0.013, 0.13, 1.3, 12], "900 K": [0.011, 0.11, 1.1, 10]}}, "fermi_level_above_the_conduction_band_bottom_eV": {"300 K": [-0.09, -0.03, 0.05, 0.19], "600 K": [-0.25, -0.13, 0.0, 0.17], "900 K": [-0.45, -0.27, -0.08, 0.13]}, "conductivity_mass_in_electron_masses": {"300 K": [1.3, 1.3, 1.3, 1.6], "600 K": [1.5, 1.5, 1.5, 1.7], "900 K": [1.7, 1.7, 1.8, 2.0]}, "seebeck_mass_in_electron_masses": {"300 K": [1.3, 1.3, 1.4, 2.9], "600 K": [1.8, 1.8, 1.9, 2.3], "900 K": [2.0, 2.0, 2.0, 2.1]}, "highest_power_factor_over_relaxation_time_1e10_W_per_m_K2_s": {"300 K": 12, "600 K": 25, "900 K": 33}, "doping_at_that_power_factor_per_cm3": {"300 K": 9e+20, "600 K": 8e+20, "900 K": 8e+20}, "seebeck_coefficient_at_that_power_factor_microvolt_per_K": {"300 K": -87, "600 K": -140, "900 K": -170}, "with_a_coefficient_of_at_least_100_microvolt_per_K": {"highest_power_factor_over_relaxation_time_1e10_W_per_m_K2_s": {"300 K": 11}, "doping_at_that_power_factor_per_cm3": {"300 K": 6e+20}, "seebeck_coefficient_at_that_power_factor_microvolt_per_K": {"300 K": -101}}, "gap_of_these_bands_eV": 2.74}, "structure": {"cell": {"a": 5.536, "c": 5.982}, "sites": [["Ag", "1a", 0, 0, 0], ["Cu", "2f", 0.5, 0, 0.5], ["Ta", "1c", 0, 0, 0.5], ["S", "4n", 0.2467, 0.2467, 0.287]], "relaxed_in": "r²SCAN", "starting_structure": "a calculated one, made by putting other elements into a structure from the Materials Project or the Crystallography Open Database and relaxing it with the learned potential PET-OMat"}, "ground_state": {"method": "r²SCAN", "program": "dft", "energy_above_hull_meV_per_atom": 0, "magnetic_order": "none"}, "notes_on_the_results": {"notes": ["The bands are r²SCAN's, corrected by a fit to HSE06's own levels at 38 k-points. Near the edges the fit misses a point that is left out of it by about 4 meV, on average.", "The bands have a gap of 2.74 eV, against a gap of 1.96 eV in r²SCAN with spin–orbit coupling.", "Within 0.3 eV of their bottom, the conduction bands have minima at Z (one valley), at a point near k = (0.17, 0, 0) (4 valleys, in one spin–orbit branch, 0.14 eV higher) and at X (2 valleys, in one spin–orbit branch, 0.17 eV higher). Here k is in the reciprocal axes of the conventional cell. Valleys with a barrier of under 15 meV between them count as one. Where the coupling parts the spins, a valley that is named for a point may lie beside it.", "The highest power factor is sought among the dopings of 10¹⁷ to 10²¹ per cm³ that give the coefficient the carriers' own sign, and leave the Fermi level within 0.5 eV of the gap. At 300 K its coefficient is under 100 μV/K in size, so the carriers' own conduction of heat would leave a poor thermoelectric."]}, "run_times": {"this_property": ["r²SCAN+SOC single point with band energies, 3 runs (8 atoms, 48 k-points): from 10 s (bands at 20 k-points) to 36 s (bands at 114 k-points) on 16 vCPUs (AMD EPYC), summing to 59 s.", "r²SCAN+SOC single point with band energies, 3 runs (8 atoms, 48 k-points): from 14 s (bands at 5 k-points) to 22 s (bands at 17 k-points) on 4 vCPUs (AMD EPYC), summing to 56 s.", "Gaussian-process model of a hybrid's correction to the bands, 3 runs: 1 to 2 s each on 4 vCPUs (AMD EPYC), summing to 4 s.", "HSE06+SOC single point with band energies, 2 runs (8 atoms, 3×3×3 k-mesh, light settings): 69 s (bands at 14 k-points) and 1.7 min (bands at 18 k-points) on 16 vCPUs (AMD EPYC).", "BoltzTraP2, band interpolation and Boltzmann transport (8 atoms, 18 bands, 146 irreducible k-points): 7 s on 4 vCPUs (AMD EPYC).", "BoltzTraP2, band interpolation and search for valleys (8 atoms, 18 bands, 146 irreducible k-points): 3 s on 4 vCPUs (AMD EPYC).", "Together these used 67 vCPU-minutes."]}}